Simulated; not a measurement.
{"formula": "Si", "space_group": "Cmcm", "property": "point defect", "of": {"defect": "C on Si's site", "site": ["Si", "8f", 0, 0.0287, 0.0906]}, "method": {"name": "HSE06 supercell at one k-point, with the atoms held where r²SCAN left them after a search in PBEsol, and corrected for its size", "program": "VASP 6.6.1, with our DFT code for the band gap and the permittivities, and pydefect 0.10.1 for the correction", "known_error": "This sort of defect wasn't checked systematically, but donors' levels deeper than 0.1 eV were 0.3 eV from measured ones on average, and anion vacancies' 0.5 eV."}, "notes": ["Only the nearest neighbours are listed, so longer bonds may be left out."], "caution": "The crystal's structure or ground state is in some doubt; see the notes after the results.", "structure": {"cell": {"a": 3.83, "b": 10.719, "c": 12.685}, "sites": [["Si", "8f", 0, 0.0287, 0.0906], ["Si", "8f", 0, 0.2427, 0.0549], ["Si", "8f", 0, 0.4287, 0.1573]], "relaxed_in": "r²SCAN", "starting_structure": "a calculated one from the Materials Project"}, "values": {"host_band_gap_eV": 1.03, "stable_charges": [0], "transition_levels": []}, "ground_state": {"method": "r²SCAN", "program": "our DFT code", "energy_above_hull_meV_per_atom": 110, "magnetic_order": "none"}, "notes_on_the_results": {"notes": ["Charges from +2 to −2 were calculated, in a supercell of 60 atoms whose images lie 10.7 Å apart. There, at one mean-value k-point, away from Γ, VASP relaxed 15 defect structures with PBEsol, and then, with r²SCAN, the best at each charge that the defect held. A relaxation stops, often at its first step in the second functional, once it is predicted to gain under 4 meV more in the first or 8 meV in the second, and that gain is counted. One that runs out of steps may have up to 50 meV left. The size correction (after Kumagai and Oba) uses a static permittivity of 10.4 to 12.9 by axis. Of three sites it is on the one that is lowest at a charge of 0, by 0.22 and 0.31 eV in PBEsol. Its other charges were started only there, and on another site its levels may differ.", "VASP then ran HSE06 on two of the defect's structures and on the perfect cell, with the atoms held. Those are the states that were stable in r²SCAN or might become so, and the hybrid hasn't tested any other charge. The valence-band top is the perfect cell's highest level, moved by r²SCAN's step from its k-point to the true top, and the gap of 1.0 eV is HSE06's by our DFT code.", "The defect is neutral at every Fermi level, with no level found in the gap. No positive state was found to be stable in the gap. No negative state was found to be stable in the gap (though the crossing (0/−1) lies only 0.41 eV inside the conduction band).", "Counting from the valence-band top, the study from r²SCAN's energies, in the same gap, has no level in the gap.", "At a charge of 0, it has 4 Si at 2.00 Å, where Si had 4 Si at 2.34 to 2.38 Å.", "The remaining notes are on the crystal's structure and ground state.", "Another structure of this formula, a measured one (COD 4104917) in space group Fd-3m, lies 110 meV per atom below the crystal.", "At its size, the gap in r²SCAN is typically 20 to 40% too narrow, by our tests, and can be under half the real one."]}, "run_times": {"this_property": ["Our DFT code, r²SCAN single point (12 atoms, 40 k-points): 6 s on 4 vCPUs (AMD EPYC).", "Our DFT code, HSE06 single point with band energies (12 atoms, 96 k-points, bands at 2 k-points): 2.2 min on 16 vCPUs (AMD EPYC).", "Our DFT code, r²SCAN single point with band energies (12 atoms, 96 k-points, bands at 4 k-points): 9 s on 4 vCPUs (AMD EPYC).", "Our DFT code, r²SCAN DFPT Γ-point phonons, permittivity and Born charges with their ground state (12 atoms, 180 k-points, 640-point k-mesh for the density and further k-points of its own for the field's response): 2.1 min on 16 vCPUs (AMD EPYC).", "pydefect, finite-size charge corrections, 15 runs: 2 to 3 s each on 4 vCPUs (Intel Xeon), summing to 32 s.", "Its runs, timed or not, include those on the perfect crystal, and the semilocal search for the defect's structures."]}}